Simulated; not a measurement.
{"formula": "Fr2NpS3", "space_group": "C2/c", "property": "electric field gradients and quadrupole couplings", "method": {"name": "r²SCAN+rVV10", "program": "dft", "known_error": "In our tests on 74 crystals, none a known magnet or with a U, 83 quadrupole couplings lay typically 10% from the measured ones, but small ones can be far off, and in four salts with nearly degenerate d orbitals Fe's Mössbauer splittings were mostly 1.6 to 3 times too large."}, "notes": ["The gradients are for atoms at rest. Vzz is the tensor's principal value of largest size. A coupling is the size of eQVzz/h, for the isotope's tabulated quadrupole moment Q (Stone, IAEA, INDC(NDS)-0833, 2021). A site's number counts its element's sites in the structure's order.", "Spin–orbit coupling is left out, which can move the gradients at and beside Np. In our tests it moved some heavy elements' by next to nothing, and Bi's in Bi₂Se₃ by over half.", "We haven't compared a gradient at Fr with measurement, so the known error doesn't cover it.", "The gradients are those of the magnetic state, whose order, uneven filling of the orbitals or slight distortion can give a site a gradient or an asymmetry that the structure's symmetry forbids. Where it makes a site's atoms differ, the largest is given. An NQR line leaves out the hyperfine field of that order, which would split it.", "The remaining notes are on the crystal's structure and ground state.", "Nearly all the compounds of Fr from which the hull is built are copies of like elements' compounds, so a missing competing phase is likelier than usual.", "A partly filled 5f shell has several states in r²SCAN, and a calculation can end in one that is up to 0.1 eV per atom above the lowest, with another gap and another ranking of the magnetic orders. An order of the 5f electrons can distort a crystal far more here than it really does: in our tests it strained a cubic one by 3.5%.", "The ground state's moments on neptunium are the spins alone, without the orbital moments that spin–orbit coupling brings. The real moments on neptunium, and their order, may be quite different, or they may vanish.", "r²SCAN puts the filled 5f levels of neptunium too high and the empty ones too low, so the real gap may be much wider than r²SCAN's.", "r²SCAN+rVV10 can choose the wrong magnetic order, or give one to a crystal that really has none."], "caution": "The crystal's structure or ground state is in some doubt; see the notes after the results.", "values": {"sites": {"Fr": {"Vzz_1e21_V_per_m2": 12.4, "asymmetry": 0.79}, "Np": {"Vzz_1e21_V_per_m2": null}, "S1": {"Vzz_1e21_V_per_m2": -5.21, "asymmetry": 0.03, "Vzz_axis": "along b (towards a neighbouring Np)", "isotope": "33S", "quadrupole_coupling_size_MHz": 8.75, "highest_NQR_line_MHz": 4.38}, "S2": {"Vzz_1e21_V_per_m2": 2.22, "asymmetry": 0.37, "Vzz_axis": "at 83° to its shortest bond (to Np)", "isotope": "33S", "quadrupole_coupling_size_MHz": 3.73, "highest_NQR_line_MHz": 1.91}}}, "structure": {"cell": {"a": 13.064, "b": 9.413, "c": 7.292, "beta": 92.27}, "sites": [["Fr", "8f", 0.157, 0.1573, 0.2237], ["Np", "4e", 0, 0.5852, 0.25], ["S", "4e", 0, 0.8517, 0.25], ["S", "8f", 0.1337, 0.4769, 0.4968]], "relaxed_in": "r²SCAN+rVV10", "starting_structure": "a guess, made by putting other elements into another crystal's structure, with its cell estimated from like compounds, by learned potentials and a fit to DFT's volumes"}, "ground_state": {"method": "r²SCAN+rVV10", "program": "dft", "energy_above_hull_meV_per_atom": 0, "magnetic_order": "ferromagnetic", "kind_of_order_is_decided_in_this_method": false}, "notes_on_the_results": {"notes": ["In 10²¹ V/m², Vzz comes out as +18.9 (asymmetry 0.41) at Np. That isn't given as a value, since the f shell may be partly filled, and this calculation can't be relied on for which of its orbitals are filled.", "By Löwdin's projections, S1's p orbital along the axis of Vzz holds 1.62 electrons, and the two across it 1.62 each on average; S2's p orbital along the axis of Vzz holds 1.61 electrons, and the two across it 1.58 each on average. These counts move charge from anions to cations, so they compare only between sites with like neighbours, and to about 0.03 electron. In our tests an imbalance of under 0.2 electron followed the gradient poorly.", "The remaining notes are on the crystal's structure and ground state.", "The crystal's relaxation began in space group Cmcm with 12 atoms in the primitive cell, and didn't keep that symmetry.", "The magnetic order is undecided, since an order that lay near or below parallel spins in rougher runs has no final run on this structure.", "The gap depends on the magnetic order: on the k-points of the final runs in r²SCAN+rVV10, an order with opposed spins at +9.5 meV per Np has a gap about 0.4 eV wider than the given order's."]}, "run_times": {"this_property": ["r²SCAN+rVV10 single point with electric field gradients (24 atoms, 60 k-points, spin-polarised): 7.0 min on 16 vCPUs (Intel Xeon).", "r²SCAN+rVV10 single point (24 atoms, 60 k-points, spin-polarised): 9.7 min on 16 vCPUs (Intel Xeon).", "Together these used 4.4 vCPU-hours."]}}